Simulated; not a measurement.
{"formula": "CuNb2O6", "space_group": "C2", "property": "magnetic ground state among collinear orders", "method": {"name": "r²SCAN+U (U = 3 eV on Cu)", "program": "dft", "known_error": "It can choose the wrong order, or give one to a crystal that really has none, and on three antiferromagnets of divalent Cu in our tests, r²SCAN with a U made the strongest coupling 1.3 to 1.9 times the measured one. Its competing phases and elements may have used any of our builds. Put on one zero, their energies agreed within 0.13 meV per atom in nine of ten, but about one magnetic run in fifty ended in another state."}, "notes": ["The moments are spins alone, and a site's is that within a sphere whose radius is about 0.4 of its atom's shortest bond.", "A label such as Cu1 counts that element's sites, in the structure's order.", "In our tests on ten oxides and oxychlorides of divalent Cu, the gap in r²SCAN with a U missed measured ones by 0.4 eV on average, and was from 1.0 too narrow to 0.4 too wide.", "With a U, an order of the d orbitals can distort a crystal far more than it really does."], "caution": "Some of these results are doubtful; see the notes after them.", "structure": {"cell": {"a": 14.821, "b": 8.809, "c": 4.59, "beta": 90.54}, "sites": [["Cu", "2a", 0, 0, 0], ["Cu", "4c", 0.1664, 0.4948, 0.5081], ["Nb", "2a", 0, 0.3683, 0], ["Nb", "2b", 0, 0.7015, 0.5], ["Nb", "4c", 0.1487, 0.1454, 0.5066], ["Nb", "4c", 0.1838, 0.8139, 0.9988], ["O", "4c", 0.0553, 0.5048, 0.2674], ["O", "4c", 0.056, 0.177, 0.2425], ["O", "4c", 0.061, 0.8275, 0.2459], ["O", "4c", 0.1038, 0.3195, 0.7524], ["O", "4c", 0.1095, 0.6779, 0.7533], ["O", "4c", 0.1108, 0.9949, 0.7761], ["O", "4c", 0.219, 0.9939, 0.2731], ["O", "4c", 0.221, 0.3178, 0.2593], ["O", "4c", 0.2301, 0.6712, 0.2591]], "relaxed_in": "r²SCAN+U (U = 3 eV on Cu)", "starting_structure": "a calculated one from the Alexandria database"}, "values": {"magnetic_order": "ferromagnetic", "kind_of_order_is_decided_in_this_method": false, "net_moment_μB_per_formula_unit": 1.0, "magnetisation_T": 0.12, "site_moments_μB": {"Cu1": 0.74, "Cu2": 0.73, "O1": 0.06, "O6": 0.06, "O7": 0.08}, "list_of_orders": [{"order": "parallel spins", "energy_meV_per_magnetic_atom": 0}, {"order": "spins opposed in none of the Cu1–Cu1 pairs at 4.59 Å, all of the Cu2–Cu2 pairs at 4.93 Å, none at 5.05 Å and half of the Cu1–Cu2 pairs at 5.42 Å", "energy_meV_per_magnetic_atom": 0.4}, {"order": "spins opposed in all of the Cu1–Cu1 pairs at 4.59 Å, all of the Cu2–Cu2 pairs at 4.93 Å, none at 5.05 Å and none of the Cu1–Cu2 pairs at 5.42 Å", "energy_meV_per_magnetic_atom": 0.5}]}, "ground_state": {"method": "r²SCAN+U", "program": "dft", "energy_above_hull_meV_per_atom": 32}, "notes_on_the_results": {"notes": ["By their coarse meshes of k-points, the list's energies can be several meV off.", "The lowest orders that were compared lie within 1 meV per magnetic atom of each other, so in this method the crystal would order only below about 10 K, if at all, unless other pairs of spins couple more strongly.", "The crystal's relaxation began in space group P321 with 27 atoms in the primitive cell, and didn't keep that symmetry.", "The crystal lies 32 meV per atom above another structure of this formula, a measured one (COD 1006090) in space group P2_1/c.", "The magnetic order is undecided, since the lowest states are too close to rank with confidence. One of them has opposed spins and no net moment, and the values are for another.", "This is the lowest state found from 11 collinear starts. The list's distances and energies, per Cu, are from rougher runs with fewer k-points, on the structure relaxed from parallel spins. With the full k-points, and relaxed only where that promised a gain, the best other state lies 0.4 meV per Cu higher. The gap depends on the order: in r²SCAN+U and on the same k-points, another state, with opposed spins and no net moment, has a gap that is 0.09 eV wider. In the rougher runs, an opposed order at +0.5 meV per Cu has a gap in r²SCAN+U that is 0.24 eV wider than parallel spins'. The list leaves out further states, from +0.5 up.", "The electrons with a U may settle in several states, and this is the lowest that a search found in this cell. The orbitals with a U have less symmetry than the starting structure, and the atoms were free to follow. A run that starts from free atoms' orbitals, with high parallel spins, ends instead in a metal. That lies 33 meV per atom above the lowest state that a search of the orbitals finds, with both on a starting guess that a learned potential had relaxed and DFT hadn't."]}}